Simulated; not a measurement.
{"formula": "ZnSb2F8", "space_group": "C2/m", "property": "orbital make-up of the electronic states", "method": {"name": "r²SCAN+rVV10, with Löwdin's projections of the states", "program": "our DFT code", "known_error": "In our tests on 61 crystals, our DFT code and VASP agreed within 0.05 eV on a centre and 1 point on a share nine times in ten, but another choice of orbitals often changes a share by 10 to 60% of itself, and typically moves a centre by 0.1 eV, or by 0.3 for an early metal's d and 0.7 for a metal's p."}, "notes": ["Our DFT code projects the states on free atoms' orbitals, made orthogonal by Löwdin's method, and our own script averages over energy, so counts and shares are approximate.", "A shell's centre is the mean energy of the middle 80% of its filled states, over all its element's atoms, and its marks are the means around their 10% and 90% points. Its count includes its share of the bonds, so a formally empty shell has one too.", "What a shell has below the lowest energy that is counted, as in the 2s bands of N, O and F, is left out, so its count can be short.", "In our tests against measurement (in arXiv:1505.05245 and arXiv:2007.11150), r²SCAN put the d states of Zn and Cd 1.6 to 3.2 eV too high.", "Energies are from the valence-band top, and states are counted down to −12 eV, or −17 for Zn 3d and Sb 5s. A shell may have gaps between its marks, so its centre is a mean and needn't be a level. Weight in a distant band can pull a mark far out, and the centre too.", "The shares of the highest filled and the lowest empty state are means over any states that are degenerate with them. Those within 0.3 eV can differ, since a flatter band nearby can outweigh that state.", "The rest of the states lies in shells that aren't named, such as most elements' outer s, or in no orbital, as between the atoms. Most metals' empty p shells aren't projected on, so their neighbours' counts and shares take in part of that weight.", "These states are calculated without spin–orbit coupling, which would split Sb 5p.", "The remaining notes are on the crystal's structure and ground state.", "The gap of a halide in r²SCAN+rVV10 is typically 25 to 35% too narrow, by our tests."], "structure": {"cell": {"a": 9.212, "b": 6.92, "c": 5.092, "beta": 107.15}, "sites": [["Zn", "2a", 0, 0, 0], ["Sb", "4i", 0.337, 0, 0.688], ["F", "4i", 0.1293, 0, 0.7305], ["F", "4i", 0.3919, 0, 0.0964], ["F", "8j", 0.142, 0.1985, 0.229]], "relaxed_in": "r²SCAN+rVV10", "starting_structure": "a calculated one from the Alexandria database"}, "values": {"filled_shells": {"Zn 3d": {"electrons_per_atom": 10.0, "centre_eV": -3.76, "lower_mark_eV": -5.5, "upper_mark_eV": -2.0}, "Sb 5s": {"electrons_per_atom": 1.7, "centre_eV": -5.09, "lower_mark_eV": -8.9, "upper_mark_eV": -0.2}, "Sb 5p": {"electrons_per_atom": 1.1, "centre_eV": -4.15, "lower_mark_eV": -6.0, "upper_mark_eV": -0.4}, "F 2p": {"electrons_per_atom": 5.6, "centre_eV": -3.69, "lower_mark_eV": -6.1, "upper_mark_eV": -2.1}}, "shares_within_0.3_eV_of_the_valence_band_top_percent": {"F 2p": 47, "Sb 5s": 32, "Sb 5p": 14, "Zn 3d": 6, "the rest": 2}, "shares_within_0.3_eV_of_the_conduction_band_bottom_percent": {"Sb 5p": 61, "F 2p": 11, "Sb 5s": 2, "the rest": 27}, "shares_of_the_highest_filled_state_percent": {"F 2p": 48, "Sb 5s": 31, "Sb 5p": 14, "Zn 3d": 7, "the rest": 1}, "shares_of_the_lowest_empty_state_percent": {"Sb 5p": 57, "F 2p": 11, "the rest": 32}}, "ground_state": {"method": "r²SCAN+rVV10", "program": "our DFT code", "energy_above_hull_meV_per_atom": 24, "magnetic_order": "none"}, "run_times": {"this_property": ["Our DFT code, r²SCAN+rVV10 single point with density of states (11 atoms, 5×5×5 k-mesh, 1,200-point k-mesh for the density of states): 16 s on 16 vCPUs (AMD EPYC)."]}}